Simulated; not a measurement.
{"formula": "ZrMnCo2Ir2Al2", "space_group": "P-4m2", "property": "plasma frequency and Fermi velocity", "method": {"name": "r²SCAN", "program": "The DFT code and BoltzTraP2 26.3.1", "known_error": "In our tests on 28 metals, its plasma frequencies missed the measured ones by 13% in the median and were mostly too high, most of all in the magnets Fe and FeSn, at 1.7 and 2.6 times the measured."}, "notes": ["BoltzTraP2 interpolated the bands from 432 irreducible k-points. The sums over the Fermi surface are at 300 K, without spin–orbit coupling. The plasma frequency is Drude's, unscreened. All electrons are taken to have one mean free path λ, which isn't calculated. Correlations that make electrons heavier are left out.", "These are the figures of the magnetic order that is given, and can change much with that order.", "The remaining notes are on the crystal's structure and ground state.", "r²SCAN puts the magnetic metals Cr, Fe and Co too low in energy beside many of their compounds, so one that has been made can seem unstable, most of all where that element is among its competing phases.", "r²SCAN can give a metal moments that are too large, or that the real one lacks, and can choose the wrong order."], "values": {"plasma_frequency_eV": 2.13, "rms_fermi_velocity_1e5_m_per_s": 3.63, "resistivity_times_mean_free_path_1e-16_ohm_m2": 41.4, "lowest_plasma_frequency_eV": 1.67, "highest_plasma_frequency_eV": 2.33, "resistivity_times_mean_free_path_along_best_axis_1e-16_ohm_m2": 35.4, "resistivity_times_mean_free_path_along_worst_axis_1e-16_ohm_m2": 62.7, "spin_polarisation_of_current_percent": 94}, "structure": {"cell": {"a": 4.247, "c": 6.157}, "sites": [["Zr", "1a", 0, 0, 0], ["Mn", "1c", 0.5, 0.5, 0.5], ["Co", "2g", 0, 0.5, 0.2665], ["Ir", "2g", 0, 0.5, 0.7381], ["Al", "1b", 0.5, 0.5, 0], ["Al", "1d", 0, 0, 0.5]], "relaxed_in": "r²SCAN", "starting_structure": "a calculated one from the Open Quantum Materials Database"}, "ground_state": {"method": "r²SCAN", "program": "dft", "energy_above_hull_meV_per_atom": 6, "magnetic_order": "ferromagnetic"}, "notes_on_the_results": {"notes": ["The plasma frequency is 2.33 eV in the ab plane and 1.67 along c, with a root mean square of 2.13.", "The resistivity times λ is 35.4 × 10⁻¹⁶ Ω m² in the ab plane and 62.7 along c, with a harmonic mean of 41.4.", "The mean plasma frequency is 2.10 eV for the majority spin and 0.37 eV for the minority spin, which add in squares. In these sums the two spins have 0.17 and 0.02 states per eV and atom, with root-mean-square velocities of 3.75 and 2.07 × 10⁵ m/s. With one relaxation time, the current's spin polarisation is 94%, in favour of the majority spin."]}, "run_times": {"this_property": ["r²SCAN single point with band energies, 5 runs (8 atoms, 768 k-points, spin-polarised): from 16 s (bands at 75 k-points) to 31 s (bands at 320 k-points) on 16 vCPUs (AMD EPYC), summing to 1.9 min.", "BoltzTraP2, band interpolation and Boltzmann transport, 3 runs (8 atoms): from 8 s (8 bands, 75 irreducible k-points) to 8 s (9 bands, 432 irreducible k-points) on 4 vCPUs (AMD EPYC), summing to 24 s.", "Together these used 32 vCPU-minutes."]}}